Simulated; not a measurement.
{"step": "O–H → H on another O, sought towards the channel's middle, in a cell of charge +1", "site": "one of the stack's own O atoms", "place": "0.3 Å into the amorphous In₂O₃ from interface 2, amorphous In₂O₃ over amorphous HfO₂", "stack": "amorphous HfO₂ on amorphous In₂O₃", "series": ["a proton's hop in amorphous HfO₂, towards the channel's middle, in a stack of amorphous HfO₂ on amorphous In₂O₃, by its depth at interface 2, amorphous In₂O₃ over amorphous HfO₂"], "model": "The clean cell has 250 atoms and is 11.0 × 11.0 Å in the plane. It repeats 14 Å of amorphous In₂O₃ and 12 Å of amorphous HfO₂, with no vacuum. The periodic stack has 14 Å of amorphous In₂O₃ and 12 Å of amorphous HfO₂, with two abrupt interfaces and no hydrogen. Both glasses were melted and quenched together, with walls to keep their cations from mixing, on the learned potential NEP89, and then annealed on the learned potential PET-MAD, while a restraint kept the layers from polarising along the normal. This one was chosen from 8 that r²SCAN relaxed, by their energies, gaps, built-in fields and odd coordinations. r²SCAN aged it by keeping whichever of 420 local disturbances lowered it without ordering the glass further, and relaxed its atoms and its period at a fixed area. It is one model of many possible local structures.", "method": "Plane-wave PAW DFT in our DFT code, with waves that fade out about a cutoff of 510 eV and end at 561, the one k-point (¼, ¼, ¼) and 0.01 eV of Gaussian smearing. A model of springs sketched routes for this step, with its possible partners and the sides from which they meet. A learned potential followed those, and proposed 3 routes. The meta-GGA r²SCAN took a single point at each one's top, and relaxed the ends of each, with all atoms free in a fixed lattice. It ran a climbing-image nudged elastic band of five inner images on 1 of them. The screened hybrid HSE06 then relaxed that route's ends and band again. The values in the double range-separated hybrid HISS are single points on HSE06's structures. A charge's periodic images are removed by this study's own solution of Komsa and Pasquarello's model for layered dielectrics. A band edge is the bulk's in the same functional, lined up by the potential in its layer. Every functional's start, top and end were solved with a search for lower electronic states. This is one step at one site of one model, and another mechanism can be lower. The energies have no vibrations, tunnelling or temperature.", "known_errors": "Against 10 measured activation energies of H₂'s reaction with dangling bonds and of the H's loss, with zero-point terms, HSE06 was 0.35 eV off on average (16% of their size). That missed our marks, but beat predicting no change between like cases. The others' mean misses were: HISS 0.36 eV (17%), r²SCAN 0.39 eV (18%). At the Si and Ge of a channel, its barriers counted from H₂ in the gas were on average 0.33 eV too low (21%), and its energies to free an H atom 0.48 eV too high (18%). Some of the measured barriers count from H₂ dissolved in the oxide, which could move that first error by 0.1 eV (6%) either way. Those are all in Si, SiGe, SiC or SiO₂, and no other material's, passivant's or step's energy was checked. In 162 cases drawn at random, a wider search from another seed found a top over 0.1 eV lower in r²SCAN for 11, by up to 1.05 eV (65% of its barrier). In 124 cases, VASP's r²SCAN barrier on the same structures differed by 0.01 eV on average (0.9%).", "notes": ["The two paths differ in whether In33–O242 changes, so some of the functionals' spread may come from that."], "conventions": "The reaction energy is the end's less the start's. Each is this route's own local minimum, with the reactants or the products side by side, and their lowest form can lie well under it. Atoms keep their numbers in the clean stack, but for added ones and the site's own H, which follow those, and z runs across the layers. Each near atom is given in one periodic image, so a bond may cross the cell's edge. An IAO charge is an atom's charge in our DFT code's intrinsic atomic orbitals. This thin cell's gap is wider than the bulk's, so it can hold a carrier on atoms that it would leave in a thick layer.", "bonds_in_HSE06": {"broken": ["O182–H251"], "formed": ["O184–H251"]}, "barrier_eV": {"HSE06": 0.41, "HISS": 0.51, "r²SCAN": 0.36}, "reverse_barrier_eV": {"HSE06": 0.6, "HISS": 0.7, "r²SCAN": 0.6}, "reaction_energy_eV": {"HSE06": -0.2, "HISS": -0.19, "r²SCAN": -0.23}, "agreement_of_the_functionals": {"spread_of_the_barrier": "0.15 eV, or 37% of HSE06's barrier", "all_give_the_reaction_energy_one_sign": true}, "paths": {"HSE06": {"distance_along_it_angstrom": [0.0, 1.04, 1.53, 2.18, 3.47, 4.14, 4.88], "uncorrected_energy_eV": [0.0, 0.07, 0.09, 0.42, 0.04, -0.14, -0.19], "lengths_angstrom": {"O182–H251": [0.97, 0.96, 0.97, 1.28, 2.36, 2.81, 2.88], "O184–H251": [2.66, 2.08, 1.84, 1.15, 0.96, 0.98, 0.99]}}, "r²SCAN": {"distance_along_it_angstrom": [0.0, 0.78, 1.55, 2.2, 3.15, 4.04, 4.89], "uncorrected_energy_eV": [0.0, 0.04, 0.08, 0.37, 0.12, -0.15, -0.22], "lengths_angstrom": {"In33–O242": [3.11, 3.07, 3.0, 2.93, 2.81, 2.57, 2.47], "O182–H251": [0.97, 0.97, 0.98, 1.29, 2.05, 2.73, 2.85], "O184–H251": [2.67, 2.26, 1.8, 1.15, 0.97, 0.98, 1.0]}}}, "hydrogen's_vibrations_in_r²SCAN": {"moving_atoms_with_all_others_held": ["H251"], "harmonic_modes_per_cm": {"start": [703, 764, 3546], "top": ["637i", 1162, 1661], "end": [953, 1108, 2967]}, "zero_point_energy_to_add_eV": {"barrier": {"H": -0.136, "D": -0.096}, "reverse_barrier": {"H": -0.137, "D": -0.097}, "reaction_energy": {"H": 0.001, "D": 0.001}}}, "rates": {"about": "Estimates as (kT/h) exp(−barrier/kT), with any zero-point term above, and with no entropy or tunnelling. They are for atoms that already lie as at that end, so the supply of a reactant isn't in them. A barrier under 0.15 eV has none, nor has a path with no top between its ends, or an end that is held or that lies over a dip. The isotope ratio is from the harmonic partition functions of the modes above. An error of 0.1 eV is a factor of 18 at 125 °C, and of 6 at 400 °C.", "forward at 125 °C": {"log10_per_second": {"HSE06": 9.5, "HISS": 8.2, "r²SCAN": 10.1}, "spread_in_decades": 1.9, "rate_over_that_with_D_for_every_moving_H": 3.7}, "forward at 400 °C": {"log10_per_second": {"HSE06": 11.1, "HISS": 10.3, "r²SCAN": 11.5}, "spread_in_decades": 1.2, "rate_over_that_with_D_for_every_moving_H": 2.4}, "reverse at 125 °C": {"log10_per_second": {"HSE06": 7.1, "HISS": 5.8, "r²SCAN": 7.1}, "spread_in_decades": 1.3, "rate_over_that_with_D_for_every_moving_H": 3.4}, "reverse at 400 °C": {"log10_per_second": {"HSE06": 9.7, "HISS": 8.9, "r²SCAN": 9.7}, "spread_in_decades": 0.8, "rate_over_that_with_D_for_every_moving_H": 2.2}}, "electrons_in_HSE06": {"gap of amorphous In₂O₃, eV": 2.04, "start": {"iao_charges": {"H251": 0.36, "O182": -0.77, "O184": -0.83}}, "top": {"iao_charges": {"H251": 0.33, "O182": -0.85, "O184": -0.83}}, "end": {"iao_charges": {"H251": 0.36, "O182": -0.83, "O184": -0.79}}}, "ends_in_HSE06": {"start": [{"atom": "H251", "bonds_angstrom": {"O182": 0.965}}, {"atom": "O182", "bonds_angstrom": {"H251": 0.965, "In25": 2.312, "Hf159": 2.331, "Hf152": 2.358}, "bond_angles_degrees": [87.9, 94.9, 97.5, 119.8, 125.0, 127.6]}, {"atom": "O184", "bonds_angstrom": {"Hf152": 2.065, "In35": 2.189, "Hf138": 2.216}, "bond_angles_degrees": [95.0, 102.9, 145.7]}], "end": [{"atom": "H251", "bonds_angstrom": {"O184": 0.99}}, {"atom": "O182", "bonds_angstrom": {"Hf152": 2.119, "In25": 2.168, "Hf159": 2.189}, "bond_angles_degrees": [98.9, 122.8, 125.8]}, {"atom": "O184", "bonds_angstrom": {"H251": 0.99, "In35": 2.258, "Hf152": 2.268, "Hf138": 2.412}, "bond_angles_degrees": [87.8, 93.1, 97.3, 104.6, 125.8, 140.1]}]}, "near_atoms_in_HSE06_angstrom": {"start": {"H251": [-0.58, 0.3, -0.9], "O184": [0.76, -1.43, 0.63], "O182": [0.11, 0.98, -0.87], "Hf152": [1.97, -0.47, -0.74], "In33": [-2.44, -0.43, 0.67], "O65": [1.01, -1.92, -1.83], "In16": [1.56, 0.69, 2.34], "In25": [-0.19, 2.87, 0.42], "O80": [-0.23, 1.73, 2.21], "O62": [2.8, 0.82, 0.71], "Hf138": [-0.29, -2.93, -0.61], "O189": [-2.02, -2.02, -0.5], "O101": [-1.74, -1.02, 2.51], "Hf159": [-0.85, 1.89, -2.79], "O242": [-2.33, 0.49, -2.3], "O110": [-3.12, 1.33, 0.08], "In35": [0.69, -2.61, 2.47], "O175": [0.28, 0.38, -3.65], "O78": [1.32, -0.95, 3.47], "O228": [2.73, 0.43, -2.43], "O77": [1.83, 3.32, -0.25], "O211": [-0.38, -3.84, 1.16], "O192": [-0.38, 3.62, -1.62]}, "top, those over 0.1 Å from the start": {"H251": [0.0, 0.0, 0.0], "O184": [0.32, -0.99, 0.5], "O182": [0.05, 1.04, -0.74], "Hf152": [1.98, -0.38, -0.81], "In33": [-2.32, -0.35, 0.63], "O65": [1.13, -2.01, -1.72], "In16": [1.54, 0.83, 2.34], "O80": [-0.26, 1.84, 2.27], "Hf138": [-0.49, -2.84, -0.81], "O189": [-2.25, -2.01, -0.53], "Hf159": [-0.82, 1.75, -2.65], "In35": [0.54, -2.52, 2.43], "O175": [0.34, 0.25, -3.53], "O78": [1.35, -0.9, 3.34], "O211": [-0.45, -3.66, 1.02]}, "end, those over 0.1 Å from the start": {"H251": [-0.22, -0.96, 1.25], "O184": [0.57, -1.32, 0.78], "Hf152": [1.78, -0.24, -0.81], "In33": [-2.46, -0.36, 0.25], "O65": [0.97, -1.9, -1.72], "In16": [1.66, 0.75, 2.43], "O80": [-0.18, 1.74, 2.33], "Hf138": [-0.3, -3.07, -0.64], "O189": [-2.04, -2.2, -0.45], "O101": [-1.7, -0.81, 2.19], "Hf159": [-0.85, 1.78, -2.64], "O242": [-2.42, 0.39, -2.18], "O110": [-3.26, 1.42, 0.04], "In35": [0.87, -2.71, 2.53], "O175": [0.27, 0.31, -3.57], "O211": [-0.24, -3.89, 1.17]}}, "run_times": ["r²SCAN relaxation in our DFT code (250 atoms): 114 s on 16 vCPUs (AMD EPYC).", "r²SCAN single point with a search for lower states in our DFT code, 4 runs (250 to 251 atoms): 163 to 270 s each on 32 vCPUs (AMD EPYC).", "sketches of the reaction's routes from a model of springs: 6 s on 2 vCPUs (AMD EPYC).", "searches for saddles and their ends with a learned potential, and not DFT (251 atoms): 20 s on one shared H100.", "r²SCAN single point in our DFT code, 3 runs (251 atoms): 96 to 105 s each on 16 vCPUs (AMD EPYC, Intel Xeon).", "r²SCAN relaxation of a reaction's end in our DFT code, 6 runs (251 atoms): 208 to 501 s each on 16 vCPUs (AMD EPYC, Intel Xeon).", "r²SCAN elastic band in our DFT code (251 atoms): 518 s on 32 vCPUs (AMD EPYC).", "HSE06 relaxation in our DFT code (250 atoms): 29 s on one H200.", "HSE06 single point with a search for lower states in our DFT code, 4 runs (250 to 251 atoms): 55 to 62 s each on one H200.", "HSE06 relaxation of a reaction's end in our DFT code (251 atoms): 23 s on one H100.", "HSE06 relaxation of a reaction's end in our DFT code (251 atoms): 23 s on one H200.", "HSE06 elastic band in our DFT code (251 atoms): 166 s on one H200.", "HISS single point with a search for lower states in our DFT code, 3 runs (250 to 251 atoms): 83 to 89 s each on one H200.", "HISS single point with a search for lower states in our DFT code (251 atoms): 2,066 s on 32 vCPUs (AMD EPYC).", "r²SCAN displacements of hydrogen in our DFT code, 3 runs (251 atoms): 299 to 403 s each on 16 vCPUs (AMD EPYC, Intel Xeon)."]}